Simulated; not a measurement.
{"formula": "ZrMo2O8", "space_group": "P-3m1", "property": "Bader charges", "method": {"name": "r²SCAN+rVV10, with Bader's analysis of the density", "program": "our DFT code", "known_error": "In our tests on over 100 crystals, our DFT code's and VASP's mean charges of an element differed by 0.01 e in the median, and by about 0.3 e at most, in perchlorates, where our DFT code's match a calculation with all the electrons."}, "notes": ["Sites are numbered by element in the order of the structure's list, and are given only where an element's atoms differ by 0.05 e or more.", "A Bader charge is not an oxidation state: in a salt it's usually smaller, and in an alloy it also counts how the atoms share the space.", "Our own script averages the atoms' charges, and gives any maximum of the density on a bond between two like atoms of a non-metal or metalloid to those atoms.", "The remaining notes are on the crystal's structure and ground state.", "In a wide-gap oxide of Ti, V, Nb, Ta, Mo or W, the gap in r²SCAN+rVV10 is typically 0 to 15% below the measured edge of absorption, by our tests."], "caution": "The crystal's structure or ground state is in some doubt; see the notes after the results.", "structure": {"cell": {"a": 5.923, "c": 5.526}, "sites": [["Zr", "1a", 0, 0, 0], ["Mo", "2d", "1/3", "2/3", 0.3111], ["O", "2d", "1/3", "2/3", 0.6189], ["O", "6i", 0.1677, 0.8323, 0.2109]], "relaxed_in": "r²SCAN+rVV10", "starting_structure": "a calculated one from the Materials Project"}, "values": {"mean_charges_e": {"Zr": 2.79, "Mo": 2.77, "O": -1.04}, "charges_of_unlike_sites_e": {"O1": -0.88, "O2": -1.09}, "mean_basin_volumes_Å3": {"Zr": 10.2, "Mo": 10.9, "O": 17.0}}, "ground_state": {"method": "r²SCAN+rVV10", "program": "our DFT code", "energy_above_hull_meV_per_atom": 33, "magnetic_order": "none"}, "notes_on_the_results": {"notes": ["The remaining notes are on the crystal's structure and ground state.", "The crystal lies 33 meV per atom above another structure of this formula, a measured one (COD 1540280) in space group C2/c."]}, "run_times": {"this_property": ["Our DFT code, r²SCAN+rVV10 single point with Bader charges (11 atoms, 336 k-points): 24 s on 4 vCPUs (AMD EPYC)."]}}